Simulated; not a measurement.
{"film": "amorphous InGaZnO₄", "defect": "one H in an oxygen vacancy", "method": "Plane-wave PAW DFT in VASP 6.6.1, with the potentials In_d, Ga_d_GW, Zn, O and H, at 450 eV, in a periodic amorphous cell of about 72 metal atoms, made self-consistent at the one k-point (¼, ¼, ¼). Each run begins with a rough one in PBEsol, which in a charged cell gives a BRMIX warning, as it starts from neutral atoms. Every run is a single point at a structure that r²SCAN relaxed in our DFT code, in a cell that a learned potential had quenched. A defect's structure is a minimum from a search about one site. It needn't be the lowest there, nor its charge the stable one. The cell has one defect for about 100 O, and a uniform background cancels any charge. Its O are matched to the perfect film's by the least movement, which also names any vacant site, and a distance from the defect is from the nearest of that site and its H. r²SCAN and LAK are meta-GGAs, and HSE06 is a screened hybrid. A shift is a core electron's binding energy, as XPS sees it, less its element's mean in the perfect cell. An initial-state shift has no hole, and is that of the depth of r²SCAN's 1s level, for the metals too. A shift with the hole comes from the cost in total energy of taking an electron from one atom's O 1s, In 3d, Ga 2p or Zn 2p shell and out of the cell, while the valence electrons relax, without spin, and the atoms and the other core electrons are held. That cost less the 1s level's depth is set against its mean over eight O, or two atoms of that metal, drawn at random from the perfect cell, and the difference is added to the initial-state shift. A defect's cell is aligned with the perfect one on the levels of the half of the atoms that lie furthest from the defect. The atoms described are any hydroxyl's O, the nearest metal to any H on metal and, where electrons are trapped, the nearby metal or pair of metals whose spheres gain most s electrons in r²SCAN. Beside an H, those must also match the metals that hold the electrons in our DFT code. If that leaves no O or no metal, the most changed one is added, which is that within 4 Å whose 1s level the defect moves most, up or down. In, Ga and Zn count as bonded to O within 2.65, 2.35 and 2.5 Å, and to H within 2.45, 2.2 and 2.25, and H to O within 1.3.", "film's_making": "The film is modelled by 8 cubic, periodic and stoichiometric cells of 168 atoms, with no surface and no hydrogen of their own. A learned potential cooled each from a melt, at 10 K/ps from 1,900 to 700 K, at no pressure. r²SCAN relaxed the cells to zero pressure, though a cube keeps a shear stress of about 1 GPa, and aged them: it put a vacancy (neutral, and +2) or a proton at each O, or a hydride beside each metal atom, relaxed, undid that and relaxed again, and kept any form that was over 0.04 eV lower with no O–O or metal–metal bond. A wider search can still find lower ones. A sputtered or ALD film isn't made so, and its structure may differ.", "known_errors": "An initial-state shift can have the wrong sign beside a defect: in our first 450 or so defects, r²SCAN's hole added 0.4 to 1.0 eV at a hydroxyl, and took 0.3 to 1.0 eV from a metal with trapped electrons, 0.2 ± 0.1 from a hydride's metal and 0.1 ± 0.2 from an O beside a vacancy. Beside a charged defect that was alone, with no free carriers, the shifts would be roughly 0.2 eV higher for each positive charge and lower for each negative one, which can be 100% of them, and that isn't added. The few drawn atoms leave the zero of the shifts with a hole unsure by about 0.04 eV, or 8% of a shift of 0.5 eV. In five defects' cells, a cutoff of 600 eV or four k-points moved r²SCAN's shifts by at most 0.01 eV, or 2% of their mean size. Between gases, such shifts were within about 5% of those of PySCF with all electrons, though each metal had only two or three gases. No larger cell was tried, and no second code has repeated a film.", "lab_check": "Against hydroxyls' measured O 1s shifts in eight crystalline hydroxides and oxyhydroxides, r²SCAN's were 14% (0.16 eV) off on average, mostly too small, which passes our bar of 25%. LAK's and HSE06's were 12% off. In amorphous InGaZnO₄, ZnGa₂O₄ and ZnAl₂O₄, seven separations of O 1s from a metal's line, less the same in that metal's own oxide, were 92% (0.23 eV) off in r²SCAN, which misses that bar, though the sources themselves scatter by 0.1 to 0.3 eV. The shifts of metal–metal bonds in GaSe and InSe had the right sign and were 33% too small, but are too few for a test. No shift at a vacancy or a hydride was checked.", "series": "XPS shifts: single H atoms in oxygen vacancies in amorphous InGaZnO₄", "cell": {"name": "cell 3, site 72", "atoms_with_no_defect": "In24 Ga24 Zn24 O96", "side_Å": 12.92, "film's_density_g/cm³": 5.84}, "charge": "−1", "hydrogen_is": "H on metal", "metals_about_the_vacant_site_in_the_perfect_film": "In2GaZn", "atoms_within_4_Å_of_the_defect_or_described_below,_by_their_numbers_in_this_cell,_xyz_in_Å": "the vacant site: -3.30 -1.98 1.75; H 167: 0.00 0.00 0.00; In 15: -3.11 -1.88 0.18; Zn 63: -0.13 0.25 -1.61; In 13: -3.97 -3.82 2.20; O 165: -1.92 -0.50 1.37; In 17: 0.29 -0.69 1.94; Zn 60: -2.90 -0.21 3.05; Zn 50: 2.41 0.04 -0.67; O 124: 1.19 1.91 -1.39; O 88: 2.26 -1.11 0.93; O 80: 1.48 -0.75 -2.18; Ga 30: -2.49 1.11 0.65; O 116: -5.71 -0.75 0.91; O 131: -4.42 -0.55 4.04; O 126: -2.09 -3.46 3.97; O 100: 0.66 1.40 2.53; O 164: -1.60 2.53 0.02; O 160: -1.56 -2.32 -1.19; O 102: -4.79 -2.55 -0.88; O 92: -0.14 -2.73 1.63; O 78: -5.25 -3.41 3.85; Ga 25: 0.10 3.18 -0.65; Ga 47: -6.22 -2.43 0.30; O 82: -1.46 0.99 -2.79; Zn 67: -0.18 -3.32 -0.20; O 94: -3.43 0.25 -0.72; O 104: -6.17 -3.88 1.44; O 141: -1.15 -0.30 3.89; Ga 31: -0.60 -3.89 2.93; O 139: -3.31 1.65 2.26; O 86: -3.66 -5.51 0.74; Zn 64: -1.51 -1.90 5.05; In 14: 6.36 -0.37 2.76", "about_this_form": ["Its H is bonded as at charge +1, and metals nearby trap the two further electrons. Except in Ga-rich films with no In, such forms nearly always lie over their site's form at +1 in HSE06, even with the Fermi level at the conduction edge."], "atoms": [{"line": "O 1s of atom 80", "is": "the most changed O within 4 Å", "neighbours_(and_how_many_O_each_metal_has)": "Zn at 1.95 Å (4 O), Zn at 1.98 Å (3 O), In at 2.08 Å (5 O), Zn at 2.23 Å (5 O)", "from_the_defect_Å": 2.74, "in_the_perfect_film": "Zn at 1.90 Å (4 O), Zn at 1.93 Å (5 O), In at 2.05 Å (5 O)", "moved_from_there_Å": 0.72, "initial-state_shift_in_r²SCAN_eV": -0.2, "of_which_the_change_from_the_perfect_film_eV": 0.48, "shift_with_the_hole_eV": {"r²SCAN": -0.33, "LAK": -0.35, "HSE06": -0.37}}, {"line": "Zn 2p of atom 63", "is": "the nearest metal to an H on metal", "neighbours": "O at 1.92, 1.98 and 2.14 Å; H at 1.64 Å; nearest metal Zn at 2.72 Å", "from_the_defect_Å": 1.64, "in_the_perfect_film": "O at 1.90, 1.94, 2.05 and 2.10 Å; nearest metal Zn at 2.89 Å", "moved_from_there_Å": 0.2, "initial-state_shift_in_r²SCAN_eV": 0.42, "of_which_the_change_from_the_perfect_film_eV": 0.62, "shift_with_the_hole_eV": {"r²SCAN": 0.11, "LAK": 0.13, "HSE06": 0.09}}, {"line": "In 3d of atom 13", "is": "a metal with a share of the trapped electrons", "neighbours": "O at 2.13, 2.26, 2.32, 2.33 and 2.60 Å; nearest metal In at 2.93 Å", "from_the_defect_Å": 2.01, "in_the_perfect_film": "O at 2.08, 2.08, 2.13, 2.27, 2.30 and 2.45 Å; nearest metal Zn at 3.19 Å", "moved_from_there_Å": 0.24, "s_electrons_gained_in_r²SCAN": 0.14, "initial-state_shift_in_r²SCAN_eV": 0.03, "of_which_the_change_from_the_perfect_film_eV": 0.12, "shift_with_the_hole_eV": {"r²SCAN": -0.58, "LAK": -0.57, "HSE06": -0.65}}, {"line": "In 3d of atom 15", "is": "a metal with a share of the trapped electrons", "neighbours": "O at 2.10, 2.12, 2.18 and 2.34 Å; nearest metal In at 2.93 Å", "from_the_defect_Å": 1.58, "in_the_perfect_film": "O at 2.02, 2.04, 2.06, 2.11 and 2.55 Å; nearest metal Ga at 3.00 Å", "moved_from_there_Å": 0.49, "s_electrons_gained_in_r²SCAN": 0.07, "initial-state_shift_in_r²SCAN_eV": 0.06, "of_which_the_change_from_the_perfect_film_eV": 0.3, "shift_with_the_hole_eV": {"r²SCAN": -0.45, "LAK": -0.49, "HSE06": -0.5}}], "other_atoms_within_4_Å": {"columns": "the atom (and its neighbours), its distance from the defect in Å, its initial-state shift in r²SCAN, and the change in that from the perfect film, in eV", "rows": ["O 165 (In2GaZn) 2.06 -0.01 -0.04", "In 17 (6 O and 1 H, was 6 O) 2.08 0.22 0.37", "Zn 60 (4 O) 2.23 0.05 0.27", "Zn 50 (4 O, was 5 O) 2.50 0.06 0.21", "O 124 (InGaZn2) 2.65 -0.02 0.16", "O 88 (In2Zn2) 2.68 -0.22 0.03", "Ga 30 (4 O) 2.81 0.16 0.09", "O 116 (InGaZn) 2.84 0.09 0.11", "O 131 (In3Zn, was In2Zn2) 2.92 -0.16 0.35", "O 126 (InGaZn2) 2.92 -0.04 -0.09", "O 100 (In2Ga) 2.96 -0.05 0.05", "O 164 (Ga3) 2.99 0.25 0.20", "O 160 (InGaZn) 3.04 0.22 0.15", "O 102 (InGaZn) 3.08 -0.62 -0.13", "O 92 (InGaZn) 3.18 -0.06 0.10", "O 78 (In3Zn) 3.20 -0.49 -0.17", "Ga 25 (4 O) 3.24 -0.10 0.16", "Ga 47 (4 O) 3.29 -0.29 -0.03", "O 82 (Ga2Zn) 3.30 0.18 0.11", "Zn 67 (4 O) 3.33 0.13 0.26", "O 94 (InGa2Zn) 3.33 0.10 -0.30", "O 104 (In2GaZn) 3.46 -0.30 -0.24", "O 141 (InGaZn2) 3.46 0.00 -0.04", "Ga 31 (4 O) 3.51 -0.26 0.03", "O 139 (GaZn3) 3.66 0.14 -0.32", "O 86 (In2Ga) 3.69 -0.17 -0.24", "Zn 64 (4 O, was 5 O) 3.74 0.00 -0.02", "In 14 (6 O, was 5 O) 3.77 0.05 0.09"]}, "initial-state_shifts_in_r²SCAN_of_the_cell's_95_O": {"mean_change_from_the_perfect_film_of_the_19_within_4_Å_eV": 0.01, "greatest_eV": {"here": 0.95, "at_the_same_sites_in_the_perfect_film": 1.0}, "number_over_+0.8_eV": {"here": 2, "at_the_same_sites_in_the_perfect_film": 2}}, "rough_addition_to_the_shifts_beside_the_defect_if_it_were_alone,_with_no_background_or_free_carriers,_as_a_point_charge_in_the_film's_calculated_static_permittivity_eV": -0.2, "mean_seconds_for_one_hole_on_16_vCPUs,_with_the_last_two_starting_from_r²SCAN's_orbitals": {"the start in PBEsol": 253, "r²SCAN": 436, "LAK": 507, "HSE06": 2716}, "run_times": ["r²SCAN ground state, with core levels and field gradients, in VASP, 2 runs (168 atoms): 440 to 733 s each on 16 vCPUs (AMD EPYC, Intel Xeon).", "single points with a core hole in r²SCAN, then LAK, then HSE06, in VASP, 4 runs (168 atoms): 3,160 to 4,603 s each on 16 vCPUs (AMD EPYC, Intel Xeon).", "LAK ground state, with core levels and field gradients, in VASP (168 atoms): 588 s on 16 vCPUs (Intel Xeon).", "HSE06 ground state, with core levels and field gradients, in VASP (168 atoms): 2,795 s on 16 vCPUs (AMD EPYC)."]}